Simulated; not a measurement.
{"material": "perovskite BaTiO₃, as a (001) film at −3% biaxial strain", "wanted": "its permittivity, soft modes and gap, as a capacitor's dielectric", "series": ["perovskite ATiO₃, as a (001) film at −3% biaxial strain: A changes", "perovskite BaTiO₃, as a (001) film under biaxial strain: the strain changes", "perovskite BaMO₃, as a (001) film at −3% biaxial strain: M changes"], "method": "Plane-wave PAW DFT in VASP 6.6.1 (a patched build, r10), at 0 K and without spin, in a neutral periodic cell, Ba₄Ti₄O₁₂. It has a cutoff of 600 eV, mostly the GW potentials, a correction for Pulay stress, and 16 k-points, moved a quarter of a step off Γ. The learned potential PET-MAD searched for distortions from 34 shaken starts, in 2 orientations, and PBEsol relaxed its lowest minimum. Each functional relaxed the atoms and the lattice itself, and went on downhill wherever a vibration at Γ was unstable, alone or with a strain, whose stiffness was taken from the learned potential. So only distortions with this cell's period were tried. The film is a bulk cell with no surfaces, which can stretch and shear out of its plane. Its strain is counted from the stress-free cell's lattice in the same functional, made cubic at its own volume, and is positive in tension. Force constants are by central differences: along all 57 directions in PBEsol, and along the soft and polar ones (12 in r²SCAN+rVV10 and 14 in the LDA) in the others, with PBEsol's between the rest. Optical permittivities and Born charges are by perturbation theory, which VASP doesn't have for meta-GGAs. So each permittivity that is labelled r²SCAN+rVV10 has that functional's structure and forces, but PBEsol's optical part and Born charges on that structure. For fields of 1 MV/cm, the atoms are relaxed at fixed strain under the field's forces on their zero-field Born charges, with the symmetry that the field leaves. Gaps are on a finer mesh through Γ. A hybrid's is for the r²SCAN+rVV10 structure, as PBEsol's gap there plus the hybrid's change from it on a coarse mesh. The dielectric-dependent hybrid is PBE0 with its share of exact exchange set to 1 over PBEsol's mean optical permittivity there.", "definitions": "Permittivities are relative and at fixed strain, for one domain with classical ions at 0 K, and have no part from moving walls, hopping defects or carriers. a, b and c are the conventional axes of the ideal perovskite structure, as this cell deforms them. Where it shears them, values along a, b and c are along the three perpendicular directions that lie nearest to them. A mean is a third of the trace. A numerical range is for every force constant being 0.1 eV/Å² stiffer or softer, and a permittivity is given as over a value where a direction that carries a dipole is too flat to resolve. The permittivity between two fields is the change in electric displacement over the change in field, each applied to the relaxed cell. An axis's soft mode is the lowest transverse vibration that gives at least a tenth of the ions' permittivity along it, or else the one that gives most. Where several give about a tenth, a slight change in the forces can change which that is. Even with no strain, a film's plane can split equal vibrations, and so their share. A negative frequency is an imaginary one. A polar distortion is one that allows a polarisation which the ions on their ideal sites wouldn't, and may be only a dopant's off-centring. Shifts are from the nearest ideal sites, less the anions' mean shift. Their polarisation has no part from the electrons, and includes that of the atoms that move around a dopant or vacancy, which isn't ferroelectricity. Space groups hold within 0.012 Å, and coordinations are Hoppe's effective ones. A cell's framework is the bonds of the cations on Ti's sites, up to 1.3 times each one's mean length. The cell counts as its phase while it keeps most of the ideal framework's bonds, gains few others, and keeps roughly its shape, so it may be tilted, distorted, or rebuilt around a dopant.", "known_errors": ["Against measurements, where the first method is judged by marks that were set beforehand. In these checks alone, a cell with any polar distortion counts as having a 1/ε of 0, since none of the measured crystals is ferroelectric.", "1/ε of titanates and KTaO₃ at room temperature, in r²SCAN+rVV10, PBEsol and the LDA: 5 values are off by a mean 46%, 61% and 32%, or with signs −43%, −61% and −12% (mark 20%). That misses. Scored again afterwards, with each polar cell's own permittivity: 5 values are off by a mean 36%, 42% and 32%, or with signs −33%, −41% and −12%.", "1/ε of rutile, titanates and BaZrO₃ under 50 K, in r²SCAN+rVV10, PBEsol and the LDA: 6 values are off by a mean 32%, 49% and 31%, or with signs −27%, −49% and −2.7% (mark 20%). That misses.", "1/ε between undoped oxides or their axes, in r²SCAN+rVV10, PBEsol and the LDA: 20 changes are off by 23%, 24% and 26% of their mean size (mark 50%); the sign is right in 20, 20 and 20 of 20 (mark 80%). That passes. Scored again afterwards, with each polar cell's own permittivity: 20 changes are off by 24%, 26% and 26% of their mean size; the sign is right in 20, 19 and 20 of 20.", "Whether a crystal, alloy or strained film is ferroelectric when cold, in r²SCAN+rVV10, PBEsol and the LDA: it's right in 17, 15 and 17 of 19 (mark 80%). That passes.", "Anatase's soft mode under strain, with no measurement on strained rutile, in r²SCAN+rVV10, PBEsol and the LDA: 3 changes are off by 113%, 121% and 62% of their mean size (mark 50%); the sign is right in 3, 3 and 3 of 3 (mark 100%). That misses.", "SrTiO₃'s permittivity between ±1 MV/cm at room temperature, from a fit that is probably extrapolated, and which of two directions in rutile a field lowers more, in r²SCAN+rVV10, PBEsol and the LDA: 1 value is off by 39%, 54% and 17%, or with signs 39%, 54% and 17% (mark 30%); the sign is right in 1, 1 and 1 of 1 (mark 100%). That misses.", "Undoped oxides' soft modes at room temperature, in r²SCAN+rVV10, PBEsol and the LDA: 11 values are off by a mean 17%, 27% and 15%, or with signs −14%, −27% and −9% (mark 15%). That misses.", "Lattice constants from rutile to RuO₂, IrO₂ and SnO₂, in r²SCAN+rVV10, PBEsol and the LDA: 6 changes are off by 10%, 17% and 16% of their mean size (mark 20%); the sign is right in 6, 6 and 6 of 6 (mark 100%). That passes.", "Undoped oxides' lattice constants at room temperature, in r²SCAN+rVV10, PBEsol and the LDA: 12 values are off by a mean 0.2%, 0.3% and 1.2%, or with signs −0.2%, −0.3% and −1.2% (mark 0.5%). That passes.", "Undoped oxides' optical permittivity, which for the first method is PBEsol's on its structure, in r²SCAN+rVV10, PBEsol and the LDA: 7 values are off by a mean 15%, 16% and 15%, or with signs 15%, 16% and 15% (mark 10%). That misses.", "Undoped oxides' gaps, mostly optical ones, in HSE06, the dielectric-dependent hybrid, r²SCAN+rVV10, PBEsol and the LDA: 18 values are off by a mean 8%, 6%, 29%, 42% and 40%, or with signs −2.6%, 3.0%, −29%, −42% and −40% (mark 10%); 11 changes are off by 38%, 20%, 38%, 48% and 43% of their mean size (mark 50%); the sign is right in 10, 11, 10, 9 and 10 of 11 (mark 80%). That passes.", "A ferroelectric cell's permittivity is that of one frozen domain. So a dopant or strain that makes it more polar can lower it here, and yet raise it at room temperature, by bringing the Curie point nearer. No such permittivity has a check against measurements.", "A finer k-mesh moved a soft mode's force constant by up to 0.1 eV/Å² in rutile, anatase and SrTiO₃, which is about 3% of a permittivity of 100, and 30% of one of 1,000. Equivalent axes can differ by as much. Four cases were repeated whole on finer meshes, which moved their gaps by under 1%.", "In the first 63 repeats in Quantum ESPRESSO, with other potentials, PBEsol's 1/ε differed by a median 3%. Soft crystals differed more: KTaO₃'s permittivity was about 330 here and 2,500 there, and BaO's 109 and 75.", "The learned potential slightly favours polar forms. Of the first 135 cells that were searched again from another seed, two ended lower, by 1 and 4 meV per formula unit. "], "doubts": ["Some of these results are doubtful; see the notes after them."], "static_permittivity_normal_to_the_film": {"r²SCAN+rVV10": 18.9, "PBEsol": 20.7, "LDA": 22.1}, "static_permittivity_along_a_b_c": {"r²SCAN+rVV10": [92.0, 92.0, 18.9], "PBEsol": [90.2, 90.2, 20.7], "LDA": [67.3, 67.3, 22.1]}, "mean_static_permittivity": {"r²SCAN+rVV10": 67.6, "PBEsol": 67.0, "LDA": 52.2}, "optical_permittivity_along_a_b_c": {"PBEsol on the r²SCAN+rVV10 structure": [6.23, 6.23, 5.24], "PBEsol": [6.23, 6.23, 5.28], "LDA": [6.35, 6.35, 5.42]}, "normal to the film": {"static_permittivity's_numerical_range": {"r²SCAN+rVV10": [18.7, 19.0], "PBEsol": [20.5, 20.9], "LDA": [21.9, 22.3]}, "permittivity_between_fields_of_±1_MV_per_cm": {"r²SCAN+rVV10": 18.9, "PBEsol": 20.7, "LDA": 21.9}, "polarisation_gained_in_each_field_uC_per_cm2": {"r²SCAN+rVV10": [1.59, 1.59], "PBEsol": [1.74, 1.74], "LDA": [1.86, 1.83]}, "energy_stored_in_each_field_J_per_cm3": {"r²SCAN+rVV10": [0.79, 0.8], "PBEsol": [0.87, 0.88], "LDA": [0.92, 0.91]}}, "soft_mode_along_a_b_c_per_cm": {"r²SCAN+rVV10": [164, 164, 173], "PBEsol": [165, 165, 163], "LDA": [186, 186, 176]}, "its_share_of_the_ions'_permittivity": {"r²SCAN+rVV10": [0.91, 0.91, 0.48], "PBEsol": [0.95, 0.95, 0.51], "LDA": [0.28, 0.28, 0.43]}, "the_cell's_lowest_and_highest_optical_vibration_per_cm": {"PBEsol": [100, 799]}, "gap_eV": {"r²SCAN+rVV10": 2.28, "PBEsol": 1.88, "LDA": 1.88, "HSE06": 3.41, "dielectric-dependent hybrid": 3.42}, "dielectric-dependent_hybrid's_share_of_exact_exchange": 0.17, "space_group": {"r²SCAN+rVV10": "P4mm, with a polar distortion", "PBEsol": "P4mm, with a polar distortion", "LDA": "P4mm, with a polar distortion"}, "a_b_c_A": {"r²SCAN+rVV10": [3.885, 3.885, 4.205], "PBEsol": [3.87, 3.87, 4.191], "LDA": [3.83, 3.83, 4.126]}, "angles_deg": {"r²SCAN+rVV10": [90.0, 90.0, 90.0], "PBEsol": [90.0, 90.0, 90.0], "LDA": [90.0, 90.0, 90.0]}, "volume_per_formula_unit_A3": {"r²SCAN+rVV10": 63.48, "PBEsol": 62.78, "LDA": 60.51}, "mean_polar_shift_of_Ti_along_a_b_c_A": {"r²SCAN+rVV10": [0.0, 0.0, -0.232], "PBEsol": [0.0, 0.0, -0.232], "LDA": [0.0, 0.0, -0.206]}, "polarisation_of_the_ions'_shifts_by_formal_charges_uC_per_cm2": {"r²SCAN+rVV10": 31.0, "PBEsol": 31.7, "LDA": 28.9}, "mean_angle_at_the_anions_that_join_octahedra_deg": {"r²SCAN+rVV10": 172.0, "PBEsol": 171.8, "LDA": 172.5}, "as_a_film": {"normal_along_a_b_c": [0.0, 0.0, 1.0], "mean_stress_in_the_plane_GPa": {"r²SCAN+rVV10": -6.4, "PBEsol": -6.4, "LDA": -8.9}, "energy_over_the_stress-free_cell_meV_per_formula_unit": {"r²SCAN+rVV10": 59.9, "PBEsol": 61.9, "LDA": 89.3}}, "what_explains_them_in_r²SCAN+rVV10": {"by_element": {"Ba": {"mean_bond_A": 2.81, "shortest_bond_A": 2.755, "coordination": 11.6, "largest_shift_A": 0.15, "mean_PBEsol_born_charge_along_a_b_c_e": [2.76, 2.76, 2.92]}, "Ti": {"mean_bond_A": 1.923, "shortest_bond_A": 1.816, "coordination": 5.0, "largest_shift_A": 0.23, "mean_PBEsol_born_charge_along_a_b_c_e": [6.92, 6.92, 4.8]}, "O": {"largest_shift_A": 0.05, "mean_PBEsol_born_charge_along_a_b_c_e": [-3.23, -3.23, -2.57]}}, "framework's_bonds": {"ideal": 24, "lost": 0, "new": 0}, "valence_edge": {"over_the_mean_potential_at_the_oxygen_cores_eV": 122.38, "elements'_shares": {"O": 0.99}}, "conduction_edge": {"over_the_mean_potential_at_the_oxygen_cores_eV": 124.66, "elements'_shares": {"Ti": 0.97}}}, "changes": {"from": "perovskite BaTiO₃, as a (001) film at 0% biaxial strain", "1000 over the static permittivity normal to the film": {"r²SCAN+rVV10": 32.4, "PBEsol": 30.4, "LDA": 34.3, "methods_agree_on_the_sign": "yes"}, "1000 over the mean static permittivity": {"r²SCAN+rVV10": -5.5, "PBEsol": -2.8, "LDA": 8.1, "methods_agree_on_the_sign": "no"}, "the permittivity between fields of ±1 MV/cm normal to the film": {"r²SCAN+rVV10": -33.4, "PBEsol": -44.2, "LDA": -238.1, "methods_agree_on_the_sign": "yes"}, "the gap, in eV": {"r²SCAN+rVV10": -0.47, "PBEsol": -0.43, "LDA": -0.25, "HSE06": -0.45, "dielectric-dependent hybrid": -0.45, "methods_agree_on_the_sign": "yes"}}, "r²SCAN+rVV10_structure": {"cell_A": [[3.885, 3.885, 0.0], [3.885, -3.885, 0.0], [0.0, 0.0, -8.409]], "fractional_positions": {"Ba": "0.0000 0.0000 0.5087; 0.0000 0.0000 0.0087; 0.5000 0.5000 0.5087; 0.5000 0.5000 0.0087", "Ti": "0.0000 0.5000 0.7685; 0.0000 0.5000 0.2685; 0.5000 0.0000 0.7685; 0.5000 0.0000 0.2685", "O": "0.0000 0.5000 0.4845; 0.0000 0.5000 0.9845; 0.2500 0.2500 0.7441; 0.5000 0.0000 0.4845; 0.2500 0.2500 0.2441; 0.5000 0.0000 0.9845; 0.2500 0.7500 0.7441; 0.2500 0.7500 0.2441; 0.7500 0.2500 0.7441; 0.7500 0.7500 0.7441; 0.7500 0.2500 0.2441; 0.7500 0.7500 0.2441"}}, "notes_on_the_results": {"doubts": ["In r²SCAN+rVV10, PBEsol and the LDA the cell is polar, so its permittivity may be a frozen ferroelectric's, and far from that at room temperature."]}, "run_times": ["a search with the learned potential PET-MAD, 2 runs (20 atoms): 81 s each on 16 vCPUs (AMD EPYC).", "PBEsol relaxation in VASP, 6 runs (20 atoms): 161 to 330 s each on 16 vCPUs (AMD EPYC, Intel Xeon).", "PBEsol forces on displaced atoms in VASP, 3 runs (20 atoms): 492 to 845 s each on 16 vCPUs (AMD EPYC, Intel Xeon).", "r²SCAN+rVV10 relaxation in VASP, 2 runs (20 atoms): 578 to 628 s each on 16 vCPUs (AMD EPYC).", "PBEsol permittivity and Born charges by perturbation theory in VASP, 3 runs (20 atoms): 600 to 1,120 s each on 16 vCPUs (Intel Xeon).", "r²SCAN+rVV10 forces on displaced atoms in VASP, 4 runs (20 atoms): 516 to 859 s each on 16 vCPUs (AMD EPYC, Intel Xeon).", "r²SCAN+rVV10 relaxation under constant forces in VASP, 2 runs (20 atoms): 551 to 571 s each on 16 vCPUs (AMD EPYC).", "r²SCAN+rVV10 levels on a fine mesh in VASP (20 atoms): 499 s on 16 vCPUs (AMD EPYC).", "PBEsol relaxation under constant forces in VASP, 2 runs (20 atoms): 127 to 146 s each on 16 vCPUs (AMD EPYC, Intel Xeon).", "PBEsol levels on a fine mesh in VASP, 3 runs (20 atoms): 206 to 291 s each on 16 vCPUs (AMD EPYC).", "LDA relaxation in VASP, 2 runs (20 atoms): 174 to 256 s each on 16 vCPUs (AMD EPYC, Intel Xeon).", "LDA forces on displaced atoms in VASP, 3 runs (20 atoms): 193 to 547 s each on 16 vCPUs (AMD EPYC, Intel Xeon).", "LDA permittivity and Born charges by perturbation theory in VASP (20 atoms): 651 s on 16 vCPUs (AMD EPYC).", "LDA relaxation under constant forces in VASP, 2 runs (20 atoms): 172 to 217 s each on 16 vCPUs (AMD EPYC).", "LDA levels on a fine mesh in VASP (20 atoms): 170 s on 16 vCPUs (Intel Xeon).", "HSE06 single point in VASP, 2 runs (20 atoms): 398 to 410 s each on 32 vCPUs (AMD EPYC).", "dielectric-dependent hybrid single point in VASP (20 atoms): 288 s on 32 vCPUs (AMD EPYC)."]}